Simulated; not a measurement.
{"formula": "BaBr2·2H2O", "space_group": "C2/c", "property": "quasiparticle band gap", "method": {"name": "G₀W₀ from r²SCAN, without phonons or spin–orbit coupling, but for the values that name the coupling", "program": "dft", "known_error": "In our tests on 11 crystals to which it gave over 7 eV, G₀W₀ from r²SCAN missed the measured band gap by 0.45 eV on average and by up to 0.9, and was too wide in all five oxides and too narrow in three of four fluorides."}, "notes": ["For the gap with spin–orbit coupling, each band edge is moved as the coupling moves it in r²SCAN.", "Excitons absorb light below this gap: by some tens of meV in a covalent semiconductor, by up to several tenths of an eV in an oxide, and by 1 to 4 eV where molecular ions or separate groups, such as NO₂⁻ or VO₄³⁻, hold them.", "The DFT code gives the quasiparticle levels, and our own scripts extrapolate them in plane waves and k-points and interpolate them onto a denser mesh of k-points."], "values": {"band_gap_eV": 7.22, "gap_type": "direct", "valence_top_at": "Γ", "conduction_bottom_at": "Γ", "least_direct_gap_eV": 7.22, "numerical_error_eV": 0.06, "quasiparticle_weight_at_valence_top": 0.81, "quasiparticle_weight_at_conduction_bottom": 0.86, "gap_between_the_same_states_in_r²SCAN_eV": 5.16, "gap_between_the_same_states_with_bare_exchange_eV": 12.4, "band_gap_with_spin_orbit_eV": 7.08, "least_direct_gap_with_spin_orbit_eV": 7.08}, "structure": {"cell": {"a": 10.496, "b": 7.165, "c": 8.381, "beta": 113.53}, "sites": [["Ba", "4e", 0, 0.1023, 0.25], ["O", "8f", 0.0073, 0.2387, 0.9408], ["H", "8f", 0.073, 0.3136, 0.6306], ["H", "8f", 0.0869, 0.3154, 0.95], ["Br", "8f", 0.2172, 0.4758, 0.3519]], "relaxed_in": "r²SCAN", "starting_structure": "a calculated one from the Materials Project"}, "ground_state": {"method": "r²SCAN", "program": "dft", "energy_above_hull_meV_per_atom": 0, "band_gap_eV": 5.16, "magnetic_order": "none"}, "notes_on_the_results": {"notes": ["On 18 k-points, with the screening and the empty bands cut off at 100 eV, G₀W₀'s gap is an unconverged 6.97 eV. Extrapolating the mesh, from 12 and 18 points, changes that by −0.01 eV. Extrapolating the basis, by runs with harder PAW files and cutoffs of up to 260 eV on a coarser mesh, and by a remainder that is fitted to higher cutoffs in small cells, changes it by +0.26 eV. The numerical error is about ±0.06 eV, mostly from the basis."]}, "run_times": {"this_property": ["G₀W₀@r²SCAN quasiparticle energies with their ground state, 3 runs (18 atoms): from 29 s (4 k-points, 696 bands, 100 eV screening cutoff) to 64 s (4 k-points, 766 bands, 105 eV screening cutoff) on 4 vCPUs (Intel Xeon), summing to 2.4 min.", "G₀W₀@r²SCAN quasiparticle energies with their ground state, 2 runs (18 atoms): 12 s (18 k-points, 696 bands, 100 eV screening cutoff) and 36 s (4 k-points, 1,451 bands, 165 eV screening cutoff) on 16 vCPUs.", "G₀W₀@r²SCAN quasiparticle energies with their ground state (18 atoms, 4 k-points, 2,810 bands, 260 eV screening cutoff): 52 s on 60 vCPUs (Intel Xeon).", "r²SCAN single point with band energies (18 atoms, 45 k-points, bands at 9 k-points): 17 s on 4 vCPUs (Intel Xeon).", "r²SCAN+SOC single point with band energies (18 atoms, 45 k-points, with a search for the band edges over many further k-points): 10 s on 16 vCPUs (AMD EPYC).", "Together these used 78 vCPU-minutes."]}}